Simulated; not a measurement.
{"guest": "B", "face": "ScSi(010)", "about": "B on the face and between the atoms under it. That bears on whether it gathers at the face of a growing film of ScSi, or is buried in it. The face was cut from the crystal with a = 3.98, b = 9.87, c = 3.66 Å, with Sc outermost.", "coverage": "1 B atom in the cell, or 1.7 on each nm²", "method": "Plane-wave PAW DFT in VASP 6.6.1, with its usual datasets at 450 eV. rev-vdW-DF2 made the structures, from the proposals of the learned potential PET-MAD. RPBE, BEEF-vdW and r²SCAN+rVV10 are single points on those, with all lengths scaled to each one's own lattice. The face is an ideal one, in a small cell with no other defect, and energies are electronic unless they say otherwise. The slab is Sc24Si24, 12.5 Å thick with its lowest 16 atoms held, in a cell of 0.58 nm² by 26.1 Å. Its k-mesh is 3×3 for structures and 4×4 shifted for energies, which are extrapolated from a Gaussian smearing of 0.2 eV, and have a dipole correction. The slab's runs have no spin, and each state was tested for a magnet from one start in rev-vdW-DF2. Against rev-vdW-DF2's, lengths are +1.2% in RPBE, +0.1% in BEEF-vdW, +0.2% in r²SCAN+rVV10. A depth is measured from the surface that a ball of radius 4 Å traces as it rolls over the film's nuclei. An atom is on the face where that is negative, shallow down to 2.15 Å, and deep from there to 4.3 Å.", "search": "PET-MAD relaxed 108 starts of the atom, on the face and under it, and found 9 minima that leave the other atoms on their sites. DFT relaxed the lowest few of each zone. A zone's state is the lowest that ended there. Any structure in which whole planes of the film had slid was set aside, even if lower, since these values are for the unfaulted film. PET-MAD then tried 16 bands between near minima, and 48 pushes of the atom. A top is the highest saddle that DFT converged on the lowest route that was found between two states, and was followed down on both sides. A route may begin at any site on the face whose depth is less than −0.8 Å, since moves along the face are taken to be easier. A lower state or route may exist, and a hop this near the face needn't have the bulk's barrier. Last, as a test, each buried state with a film atom over 0.6 Å off its clean site was shaken at random, by about 0.08 Å an atom, and relaxed again. One such shake can miss an unstable state.", "known_errors": ["Our check against measurements, mostly quoted ones, had only lone atoms in pure metals, with no halogen and only two on a lattice site. It added the interstitials' zero-point energies. For the deepest H's energy against the enthalpy of solution in the bulk, in 14 cases (H), rev-vdW-DF2 was off by a mean 0.11 eV (24% of their mean size), and by 21% in the changes between them, which met our mark. The first figure is 42% in RPBE, 52% in BEEF-vdW and 23% in r²SCAN+rVV10. For the face's state against the deepest, beside the enthalpy of segregation, in 15 cases (C, S, Si and H), rev-vdW-DF2 was off by a mean 0.29 eV (23% of their mean size), and by 56% in the changes between them, which missed our mark. The first figure is 25% in RPBE, 25% in BEEF-vdW and 30% in r²SCAN+rVV10. Those on a lattice site were off by 0.70 eV (50%) and 0.75 eV (79%), against measurements that we had marked beforehand as weak.", "For the barriers against measured ones, most of which are of diffusion in the bulk and were set beside the inner hop's, in 15 cases (C, H, N and O), rev-vdW-DF2 was off by a mean 0.24 eV (18% of their mean size), and by 34% in the changes between them, which missed our mark. The first figure is 17% in RPBE, 19% in BEEF-vdW and 19% in r²SCAN+rVV10.", "In random samples, the differences between a case's states and tops moved by a mean 0.01 eV (1% of their mean size) and at most 0.10 eV, in 174 cases, with two more k-points each way in rev-vdW-DF2. Lone atoms' formation energies then moved by a mean 0.01 eV (1% of their mean size) and at most 0.14 eV, in 171 cases. The Bader charges' grid wasn't tested.", "Our DFT code, a second code with its own datasets, differed on the energies between states and tops by a mean 0.02 eV (1% of their mean size) and at most 0.14 eV, in 122 cases, and in r²SCAN+rVV10 by a mean 0.02 eV (1% of their mean size) and at most 0.15 eV, in 122 cases. It didn't repeat the formation energies.", "On lattice sites, a larger slab moved those differences in rev-vdW-DF2 by a mean 0.11 eV (13% of their mean size) and at most 0.53 eV, in 18 cases, and the formation energies by a mean 0.09 eV (5% of their mean size) and at most 0.59 eV, in 20 cases.", "Between the atoms, a larger slab moved those differences in rev-vdW-DF2 by a mean 0.08 eV (4% of their mean size) and at most 0.37 eV, in 9 cases, and the formation energies by a mean 0.05 eV (4% of their mean size) and at most 0.20 eV, in 9 cases.", "With three times the starts, on the same potential, 1 of 119 states and 1 of 15 tops were new or over 0.05 eV lower."], "states": {"on the face": {"formation_energy_eV": {"from": "BH3 less 3/2 H2, in the gas", "rev-vdW-DF2": 0.62, "RPBE": 0.77, "BEEF-vdW": 0.76, "r²SCAN+rVV10": 0.61, "range": "0.16 eV, 23% of their mean size", "signs": "agree"}, "in_rev-vdW-DF2": {"depth_Å": -1.71, "height_over_the_clean_face's_outermost_atoms_Å": 1.11, "nearest_neighbours_Å": {"Si": [1.93]}, "bader_charge_e": -1.67, "largest_move_of_a_film_atom_Å": 0.43, "strain_energy_of_the_film_without_its_guests_on_the_structures_mesh_eV": 1.24, "wavenumbers_cm-1": "193 225 622", "it_and_its_neighbours_Å": "B 0.00 0.00 1.11; Si 0.00 0.00 -0.82"}}, "shallow": {"formation_energy_eV": {"from": "BH3 less 3/2 H2, in the gas", "rev-vdW-DF2": 0.6, "RPBE": 0.88, "BEEF-vdW": 0.87, "r²SCAN+rVV10": 0.78, "range": "0.28 eV, 36% of their mean size", "signs": "agree"}, "energy_over_that_on_the_face_eV": {"rev-vdW-DF2": -0.01, "RPBE": 0.11, "BEEF-vdW": 0.11, "r²SCAN+rVV10": 0.17, "range": "0.18 eV, of values near zero", "signs": "too near zero to tell"}, "in_rev-vdW-DF2": {"depth_Å": 0.46, "height_over_the_clean_face's_outermost_atoms_Å": -0.83, "nearest_neighbours_Å": {"Si": [1.92, 2.05, 2.05], "Sc": [2.2, 2.54]}, "bader_charge_e": -1.98, "largest_move_of_a_film_atom_Å": 0.68, "strain_energy_of_the_film_without_its_guests_on_the_structures_mesh_eV": 2.0, "wavenumbers_cm-1": "364 587 728", "it_and_its_neighbours_Å": "B 0.00 0.00 -0.83; Si 0.92 0.00 -2.52; Si 0.42 1.85 -0.04; Si 0.41 -1.85 -0.04; Sc -1.76 0.00 0.49; Sc 2.44 0.00 -0.12"}}, "deep": {"formation_energy_eV": {"from": "BH3 less 3/2 H2, in the gas", "rev-vdW-DF2": 0.26, "RPBE": 0.55, "BEEF-vdW": 0.5, "r²SCAN+rVV10": 0.44, "range": "0.29 eV, 66% of their mean size", "signs": "agree"}, "energy_over_that_on_the_face_eV": {"rev-vdW-DF2": -0.36, "RPBE": -0.22, "BEEF-vdW": -0.26, "r²SCAN+rVV10": -0.17, "range": "0.19 eV, 75% of their mean size", "signs": "agree"}, "in_rev-vdW-DF2": {"depth_Å": 2.82, "height_over_the_clean_face's_outermost_atoms_Å": -3.29, "nearest_neighbours_Å": {"Si": [2.1, 2.1], "Sc": [2.26, 2.26, 2.37, 2.37]}, "bader_charge_e": -1.59, "largest_move_of_a_film_atom_Å": 0.17, "strain_energy_of_the_film_without_its_guests_on_the_structures_mesh_eV": 0.33, "wavenumbers_cm-1": "434 546 553", "it_and_its_neighbours_Å": "B 0.00 0.00 -3.29; Si 0.00 1.75 -2.13; Si 0.00 -1.75 -2.13; Sc -2.16 0.00 -2.62; Sc 2.16 0.00 -2.62; Sc 0.00 -1.80 -4.83; Sc 0.00 1.80 -4.83"}}}, "barriers": {"rates": "By transition-state theory for one atom, at kT/h over the highest in free energy of the top and the two states, with no tunnelling or count of equivalent paths. Only that atom vibrates, harmonically and as in rev-vdW-DF2, with modes under 50 cm⁻¹ raised to that. At a top it has the two modes across its own motion.", "°C": [200, 300, 400], "from the face to the shallow state": {"route": "PET-MAD's route has 1 saddle. DFT tried the tops of 3 routes.", "inward": {"barrier_eV": {"rev-vdW-DF2": 0.53, "RPBE": 0.48, "BEEF-vdW": 0.59, "r²SCAN+rVV10": 0.65, "range": "0.17 eV, 30% of their mean size"}, "rev-vdW-DF2_zero_point_change_to_the_top_eV": 0.02, "rev-vdW-DF2_prefactor_at_300_°C_per_s": "2.3e+12", "log10_rate_constant_per_s": {"rev-vdW-DF2": [6.5, 7.5, 8.2], "RPBE": [7.1, 8.0, 8.6], "BEEF-vdW": [5.9, 7.0, 7.8], "r²SCAN+rVV10": [5.2, 6.4, 7.3], "range": [1.9, 1.6, 1.3]}}, "outward": {"barrier_eV": {"rev-vdW-DF2": 0.54, "RPBE": 0.37, "BEEF-vdW": 0.48, "r²SCAN+rVV10": 0.48, "range": "0.17 eV, 36% of their mean size"}, "rev-vdW-DF2_zero_point_change_to_the_top_eV": -0.02, "rev-vdW-DF2_prefactor_at_300_°C_per_s": "6.9e+12", "log10_rate_constant_per_s": {"rev-vdW-DF2": [7.3, 8.3, 9.0], "RPBE": [9.0, 9.7, 10.2], "BEEF-vdW": [7.9, 8.8, 9.4], "r²SCAN+rVV10": [7.9, 8.8, 9.4], "range": [1.7, 1.4, 1.2]}}, "top_in_rev-vdW-DF2": {"depth_Å": -0.37, "height_over_the_clean_face's_outermost_atoms_Å": -0.13, "nearest_neighbours_Å": {"Si": [1.91, 1.94, 2.04], "Sc": [2.2, 2.21]}, "bader_charge_e": -2.11, "largest_move_of_a_film_atom_Å": 0.5, "strain_energy_of_the_film_without_its_guests_on_the_structures_mesh_eV": 1.01, "wavenumbers_cm-1": "599 807", "it_and_its_neighbours_Å": "B 0.00 0.00 -0.13; Si -0.02 1.90 0.06; Si -0.02 -1.94 -0.13; Si -0.06 -0.13 -2.17; Sc 2.19 -0.08 0.11; Sc -2.20 -0.08 0.05"}, "minima_on_its_two_sides_in_rev-vdW-DF2": {"outer": {"is": "on the face", "depth_Å": -1.43, "eV_against_the_top_on_the_structures_mesh": -0.25}, "inner": {"is": "shallow", "depth_Å": 0.45, "eV_against_the_top_on_the_structures_mesh": -0.55}}}, "from the shallow state to the deep state": {"route": "PET-MAD's route has 2 saddles, of which DFT tried the highest 2. DFT tried the tops of 2 routes.", "inward": {"no_single_barrier_or_rate": "In rev-vdW-DF2 on the structures' mesh, the route passes a minimum 2.05 eV under this state, at a depth of 1.5 Å, from which it has to climb 2.84 eV. That minimum would hold the atom, and the top's height wouldn't give the time that this way takes.", "top_over_this_state_eV": {"rev-vdW-DF2": 0.81, "RPBE": 0.72, "BEEF-vdW": 0.75, "r²SCAN+rVV10": 0.79, "range": "0.09 eV, 12% of their mean size"}}, "outward": {"no_single_barrier_or_rate": "In rev-vdW-DF2 on the structures' mesh, the route passes a minimum 1.69 eV under this state, at a depth of 1.5 Å, from which it has to climb 2.50 eV. That minimum would hold the atom, and the top's height wouldn't give the time that this way takes.", "top_over_this_state_eV": {"rev-vdW-DF2": 1.15, "RPBE": 1.05, "BEEF-vdW": 1.13, "r²SCAN+rVV10": 1.13, "range": "0.10 eV, 9% of their mean size"}}, "top_in_rev-vdW-DF2": {"depth_Å": 2.08, "height_over_the_clean_face's_outermost_atoms_Å": -2.27, "nearest_neighbours_Å": {"Si": [1.92, 1.93, 2.26], "Sc": [2.24, 2.24]}, "bader_charge_e": -1.98, "largest_move_of_a_film_atom_Å": 0.38, "strain_energy_of_the_film_without_its_guests_on_the_structures_mesh_eV": 0.84, "wavenumbers_cm-1": "582 798", "it_and_its_neighbours_Å": "B 0.00 0.00 -2.27; Si -0.01 1.92 -2.10; Si -0.01 -1.92 -2.07; Sc 2.20 -0.02 -2.67; Sc -2.20 -0.01 -2.66; Si -0.01 -0.02 -0.01"}, "minima_on_its_two_sides_in_rev-vdW-DF2": {"outer": {"is": "with one of the film's atoms moved by over 1.5 Å", "depth_Å": 1.49, "eV_against_the_top_on_the_structures_mesh": -2.84}, "inner": {"is": "deep", "depth_Å": 2.83, "eV_against_the_top_on_the_structures_mesh": -1.15}}}}, "doubts": ["Some of these results are doubtful; see the notes after them."], "notes_on_the_results": {"doubts": ["The shallow state may be a magnet, as its test with spin gave no usable energy.", "The shallow state isn't the lowest that was found. A structure with one of the film's atoms moved by over 1.5 Å lies 2.05 eV lower, in rev-vdW-DF2 on the structures' mesh, and such structures weren't sought for themselves.", "The top before the deep state may be a magnet, as its test with spin gave no usable energy."]}, "run_times": ["rev-vdW-DF2 single points on a crystal at several volumes in VASP (4 atoms): 665 s on 16 vCPUs (AMD EPYC).", "RPBE single points on a crystal at several volumes in VASP (4 atoms): 237 s on 16 vCPUs (AMD EPYC).", "BEEF-vdW single points on a crystal at several volumes in VASP (4 atoms): 801 s on 16 vCPUs (Intel Xeon).", "r²SCAN+rVV10 single points on a crystal at several volumes in VASP (4 atoms): 716 s on 16 vCPUs (Intel Xeon).", "a search with the learned potential PET-MAD, 6 runs (48 to 49 atoms): 3 to 363 s each on 16 vCPUs (AMD EPYC, Intel Xeon).", "rev-vdW-DF2 relaxation of a slab in VASP, with the learned potential PET-MAD choosing the steps, 13 runs (48 to 49 atoms): 286 to 1,339 s each on 16 vCPUs (AMD EPYC, Intel Xeon).", "rev-vdW-DF2 single point on a slab in VASP, with Bader's charges by critic2, 7 runs (48 to 49 atoms): 388 to 662 s each on 16 vCPUs (AMD EPYC, Intel Xeon).", "RPBE, BEEF-vdW and r²SCAN+rVV10 single points on a slab in VASP, 6 runs (48 to 49 atoms): 854 to 2,077 s each on 16 vCPUs (AMD EPYC, Intel Xeon).", "rev-vdW-DF2 test for spin in VASP (48 atoms): 1,075 s on 16 vCPUs (Intel Xeon).", "rev-vdW-DF2 test for spin, force constants of a guest, and single point without it in VASP, 5 runs (49 atoms): 1,815 to 3,871 s each on 16 vCPUs (AMD EPYC, Intel Xeon).", "rev-vdW-DF2 search for a saddle in VASP, with the learned potential PET-MAD choosing the steps, 6 runs (49 atoms): 1,036 to 1,806 s each on 16 vCPUs (AMD EPYC, Intel Xeon).", "rev-vdW-DF2 relaxations from a saddle's two sides in VASP, with the learned potential PET-MAD choosing the steps, 2 runs (49 atoms): 1,704 to 2,358 s each on 16 vCPUs (AMD EPYC, Intel Xeon).", "rev-vdW-DF2 band between two minima in VASP, with the learned potential PET-MAD choosing the steps (49 atoms): 2,951 s on 32 vCPUs (Intel Xeon).", "rev-vdW-DF2 relaxation of a molecule, and its single points in four functionals, in VASP, 2 runs (2 to 4 atoms): 132 to 462 s each on 16 vCPUs (AMD EPYC)."]}